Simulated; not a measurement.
{"formula": "Cr3FeNi12", "space_group": "P4/mmm", "property": "Bader charges", "method": {"name": "r²SCAN, with Bader's analysis of the density", "program": "our DFT code", "known_error": "In our tests on over 100 crystals, our DFT code's and VASP's mean charges of an element differed by 0.01 e in the median, and by about 0.3 e at most, in perchlorates, where our DFT code's match a calculation with all the electrons."}, "notes": ["Sites are numbered by element in the order of the structure's list, and are given only where an element's atoms differ by 0.05 e or more.", "A Bader charge is not an oxidation state: in a salt it's usually smaller, and in an alloy it also counts how the atoms share the space.", "Our own script averages the atoms' charges, and gives any maximum of the density on a bond between two like atoms of a non-metal or metalloid to those atoms.", "Electrons between the atoms, as in an electride, count as an atom's unless the density has a maximum there.", "The remaining notes are on the crystal's structure and ground state.", "r²SCAN puts the magnetic metals Cr, Fe and Co too low in energy beside many of their compounds, so one that has been made can seem unstable, most of all where that element is among its competing phases.", "r²SCAN can give a metal moments that are too large, or that the real one lacks, and can choose the wrong order."], "values": {"mean_charges_e": {"Cr": 0.84, "Fe": 0.53, "Ni": -0.25}, "charges_of_unlike_sites_e": {"Ni1": -0.29, "Ni2": -0.16, "Ni3": -0.29, "Ni4": -0.28, "Ni5": -0.22}, "mean_basin_volumes_Å3": {"Cr": 9.7, "Fe": 10.0, "Ni": 11.3}}, "structure": {"cell": {"a": 3.525, "c": 14.114}, "sites": [["Cr", "1a", 0, 0, 0], ["Cr", "2g", 0, 0, 0.2491], ["Fe", "1b", 0, 0, 0.5], ["Ni", "1c", 0.5, 0.5, 0], ["Ni", "1d", 0.5, 0.5, 0.5], ["Ni", "2h", 0.5, 0.5, 0.251], ["Ni", "4i", 0, 0.5, 0.1255], ["Ni", "4i", 0, 0.5, 0.3771]], "relaxed_in": "r²SCAN", "starting_structure": "a calculated one from the Alexandria database"}, "ground_state": {"method": "r²SCAN", "program": "our DFT code", "energy_above_hull_meV_per_atom": 23, "magnetic_order": "ferromagnetic"}, "run_times": {"this_property": ["Our DFT code, r²SCAN single point with Bader charges (16 atoms, 1,176 k-points, spin-polarised): 1.7 min on 16 vCPUs (AMD EPYC)."]}}